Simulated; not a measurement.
{"material": "amorphous SiO₂/largely crystalline HfO₂ with an oxide layer of 75% V and 25% Mg", "family": "dipole layers between amorphous silica and largely crystalline hafnia", "design": {"dopant": "Mg", "codopant": "V", "share": 75}, "added_cations_1e14_per_cm2": {"Mg": 1.81, "V": 5.44}, "method": "Learned potentials made this structure. NEP89 quenched the two films, and PET-MAD relaxed them, and then, with every mass set to 25 u, melted the middle of the stack at 5000 K, held it at 3200 K for 4.5 ps, cooled it to 1400 K in 9 ps and then to 100 K, and relaxed it. r²SCAN at 500 eV (PAW, Γ point, dipole correction) then relaxed it for up to 12 steps, towards 0.12 eV/Å. Atoms tagged 0 stayed where the potentials put them, and those tagged 2 moved as one body. The undoped stacks' and crystalline oxides' values were calculated beforehand in the DFT code, with the same PAW files. A threshold shift is the vacuum step of a blank, which is the same stack with a layer of HfO₂, less this stack's.", "check_against_measurements": "This method missed its check: for six elements, differences between mean shifts were 0.32 V off, where 0.25 was allowed and predicting no change gives 0.44. That supports a large change's direction, and not its size. The other quantities are unchecked. No measured shift was compared for V.", "limits": "There is no silicon channel, gate metal or fixed charge, and the layer was put at the interface by hand. The potentials have no explicit long-range electrostatics. PET-MAD's energies favour large dipoles more than r²SCAN's do, so it probably exaggerates differences between layers. The slab's free faces can set its gap. The melt's height is fixed by an assumed volume for each oxide, which the added thickness mostly repeats.", "note": "This is one small glass. Its step scatters from glass to glass by 0.6 to 1.2 V, depending on the layer, so only the mean of many is a prediction. A state's shares are as the DFT code divides it among the atoms, and another division would give other shares.", "zero_of_the_shifts": "The blank only adds HfO₂ to HfO₂, which should shift nothing, yet its vacuum step lies 0.26 ± 0.05 V from that of the stack with no layer, for an unknown cause. So the zero of these shifts is unsure by about that much, and those from the blank were mostly more negative than the measured ones. This layer's mean shift is negative from the blank and positive from the stack with no layer, so the calculation doesn't show which way it moves a threshold.", "threshold_shift_of_all_cells_V": {"mean": -0.154, "standard_error": 0.07, "cells": 122, "mean_from_the_stack_with_no_layer": 0.121}, "r2SCAN": {"vacuum_step_hafnia_less_silica_eV": -1.287, "slab_gap_eV": 2.449, "highest_filled_state_shares": {"O": 0.94, "Si": 0.0, "Hf": 0.06, "V": 0.0, "Mg": 0.0}, "lowest_empty_state_shares": {"O": 0.27, "Si": 0.0, "Hf": 0.02, "V": 0.69, "Mg": 0.01}, "threshold_shift_V": 0.184, "largest_force_left_eV_per_angstrom": 0.074, "dopants": {"Mg": {"effective_coordination_number": 4.81, "oxygen_bond_angstrom": 2.041, "share_of_its_oxygens_on_Si": 0.0, "share_of_its_oxygens_on_Hf": 0.7}, "V": {"effective_coordination_number": 3.7, "oxygen_bond_angstrom": 1.707, "share_of_its_oxygens_on_Si": 0.17, "share_of_its_oxygens_on_Hf": 0.57}}, "Si_O_Si_bridges": 45, "oxygens_on_one_Si": 6, "O_O_bonds": 0}, "structure_from_the_learned_potentials": {"cell_angstrom": [10.5, 10.5, 29.0], "elements": "O Si O Si O O Si Si O Si O Si O O O O Si O O O O Si Si O O O Si O O O O O Si O O O O Si O O O O Si O O Si Si Si O O O Si O O Si O O O O O O Si Si O O O O O Si Si Si Si O O O O O Hf O Hf O Hf O O O O Hf O O O Hf O O O Hf Hf O O O O O Hf O O O Hf O O O O O Hf Hf Hf Hf Hf Hf O O Hf O O O O Hf Hf O Hf O O Hf O Hf O O O O Hf Hf Hf O O O O O O O O O V V O V O O V O V Mg O O Mg O O V O O O O", "tags": "1100011110000011101010000110011010101000100101000000110010011111111111001212111211112212122112111112212212221221121221222122121222221111221212111111111111111111111111111", "positions_angstrom": [[2.198, 10.385, 12.698], [6.567, 1.251, 10.334], [5.775, 4.204, 5.327], [0.482, 7.724, 5.97], [7.397, 4.171, 7.337], [2.463, 3.632, 9.732], [5.09, 9.049, 14.358], [3.193, 9.443, 11.868], [5.273, 2.02, 11.053], [7.151, 4.893, 5.89], [1.87, 5.605, 8.206], [2.647, 4.184, 8.216], [4.549, 8.046, 6.228], [10.038, 4.964, 7.202], [6.983, 2.521, 9.392], [6.981, 5.898, 10.261], [5.473, 6.104, 9.69], [0.224, 9.252, 5.426], [4.045, 9.932, 15.259], [6.677, 8.81, 7.341], [2.485, 6.914, 14.83], [1.114, 0.074, 5.879], [10.056, 5.0, 5.571], [2.691, 8.866, 8.132], [0.391, 0.531, 7.247], [0.972, 4.756, 11.694], [2.125, 3.66, 11.326], [0.072, 7.45, 7.546], [1.223, 1.496, 5.097], [9.799, 5.989, 9.492], [10.167, 0.656, 12.065], [8.544, 4.627, 5.066], [3.318, 8.533, 9.691], [0.797, 4.043, 5.09], [1.607, 2.248, 11.874], [3.434, 2.932, 5.382], [6.677, 10.33, 9.464], [5.918, 7.465, 6.859], [4.088, 4.281, 7.481], [10.306, 6.548, 5.088], [6.065, 4.09, 12.628], [8.363, 1.619, 7.432], [0.286, 5.98, 8.226], [9.397, 3.207, 11.404], [2.669, 10.062, 5.932], [8.477, 6.499, 10.318], [9.507, 0.617, 8.054], [7.537, 9.067, 8.687], [5.611, 6.534, 8.152], [2.092, 7.518, 5.918], [8.942, 9.605, 8.159], [4.738, 3.371, 6.284], [7.762, 1.146, 11.416], [9.744, 1.243, 9.556], [7.131, 2.637, 7.822], [1.788, 3.089, 7.344], [9.012, 5.952, 11.766], [5.706, 2.26, 7.055], [6.842, 6.506, 5.922], [9.195, 4.155, 16.456], [4.396, 7.309, 10.027], [9.29, 1.595, 11.084], [5.017, 3.621, 11.443], [4.943, 4.64, 10.143], [3.538, 3.877, 12.075], [2.293, 8.321, 10.989], [4.402, 8.999, 12.882], [3.919, 9.907, 10.427], [1.06, 1.038, 12.787], [9.891, 4.601, 12.099], [1.808, 2.898, 5.706], [3.081, 8.616, 6.566], [5.062, 8.134, 20.156], [1.961, 8.98, 23.93], [5.516, 0.155, 20.183], [5.461, 8.978, 23.926], [2.124, 7.899, 19.939], [0.336, 6.637, 19.831], [7.187, 5.557, 18.057], [3.712, 2.581, 23.492], [9.044, 2.781, 19.82], [3.73, 1.577, 19.802], [6.564, 9.824, 14.472], [3.767, 3.323, 18.196], [3.714, 4.051, 22.101], [7.213, 4.049, 22.11], [5.563, 4.286, 18.633], [1.97, 6.538, 23.874], [0.063, 0.196, 18.225], [0.211, 4.053, 22.113], [7.211, 2.576, 23.496], [10.294, 8.276, 18.821], [7.532, 8.48, 19.371], [8.961, 6.536, 23.881], [3.77, 6.681, 19.78], [0.185, 1.515, 19.808], [2.607, 1.906, 16.183], [5.126, 1.372, 16.665], [0.202, 5.313, 18.29], [1.965, 3.729, 23.922], [7.215, 1.324, 21.91], [1.679, 9.315, 18.506], [3.72, 6.579, 21.916], [0.204, 1.327, 21.915], [4.584, 2.789, 14.425], [5.464, 5.168, 22.398], [0.209, 9.299, 22.116], [7.214, 6.577, 21.919], [5.536, 8.537, 17.617], [3.71, 9.299, 22.109], [8.959, 3.728, 23.93], [8.813, 4.418, 18.527], [1.802, 4.014, 18.413], [3.713, 7.83, 23.502], [0.609, 1.134, 16.269], [0.211, 7.832, 23.509], [8.961, 5.169, 22.406], [2.068, 5.343, 20.077], [5.463, 1.285, 23.862], [7.212, 7.829, 23.506], [3.71, 1.324, 21.91], [0.479, 2.591, 17.851], [7.214, 9.296, 22.111], [5.463, 6.535, 23.875], [8.808, 9.568, 18.225], [0.21, 2.581, 23.5], [5.216, 5.264, 20.299], [5.462, 10.412, 22.393], [0.213, 6.58, 21.924], [8.959, 8.98, 23.934], [1.96, 10.416, 22.399], [5.459, 3.727, 23.922], [6.098, 6.665, 16.579], [7.168, 2.746, 14.947], [1.839, 0.113, 20.213], [9.136, 5.517, 20.228], [1.96, 1.289, 23.866], [8.96, 10.416, 22.399], [7.251, 1.609, 19.807], [1.964, 5.169, 22.4], [1.968, 2.631, 19.96], [8.958, 1.286, 23.873], [5.424, 4.752, 15.867], [5.458, 2.646, 19.989], [7.176, 0.331, 18.215], [9.719, 4.489, 13.727], [5.346, 7.604, 15.004], [0.714, 1.382, 14.323], [8.05, 8.458, 16.59], [5.931, 3.704, 14.395], [9.221, 5.288, 15.217], [2.229, 4.789, 16.519], [1.693, 6.465, 16.115], [7.713, 6.027, 15.249], [7.187, 2.998, 18.156], [3.693, 0.57, 16.516], [2.074, 7.518, 17.43], [8.182, 9.528, 15.198], [7.149, 1.658, 16.611], [8.94, 0.422, 16.136], [3.478, 0.139, 18.289], [3.709, 3.596, 16.033], [10.433, 6.454, 15.657], [9.196, 8.935, 14.153], [5.984, 9.107, 19.139], [8.054, 8.004, 9.806], [1.73, 10.062, 16.535], [8.947, 0.212, 20.2], [4.566, 6.051, 17.971]]}, "structure_after_r2SCAN": {"cell_angstrom": [10.5, 10.5, 29.0], "elements": "O Si O Si O O Si Si O Si O Si O O O O Si O O O O Si Si O O O Si O O O O O Si O O O O Si O O O O Si O O Si Si Si O O O Si O O Si O O O O O O Si Si O O O O O Si Si Si Si O O O O O Hf O Hf O Hf O O O O Hf O O O Hf O O O Hf Hf O O O O O Hf O O O Hf O O O O O Hf Hf Hf Hf Hf Hf O O Hf O O O O Hf Hf O Hf O O Hf O Hf O O O O Hf Hf Hf O O O O O O O O O V V O V O O V O V Mg O O Mg O O V O O O O", "tags": "1100011110000011101010000110011010101000100101000000110010011111111111001212111211112212122112111112212212221221121221222122121222221111221212111111111111111111111111111", "positions_angstrom": [[2.163, 10.312, 12.645], [6.541, 1.229, 10.308], [5.775, 4.204, 5.327], [0.482, 7.724, 5.97], [7.397, 4.171, 7.337], [2.479, 3.594, 9.708], [5.033, 8.69, 14.212], [3.113, 9.328, 11.816], [5.214, 1.955, 10.984], [7.151, 4.893, 5.89], [1.87, 5.605, 8.206], [2.647, 4.184, 8.216], [4.549, 8.046, 6.228], [10.038, 4.964, 7.202], [6.977, 2.511, 9.39], [6.956, 5.894, 10.268], [5.452, 6.073, 9.676], [0.224, 9.252, 5.426], [3.991, 9.511, 15.171], [6.677, 8.81, 7.341], [2.417, 6.555, 14.547], [1.114, 0.074, 5.879], [10.056, 5.0, 5.571], [2.691, 8.866, 8.132], [0.391, 0.531, 7.247], [0.97, 4.721, 11.621], [2.12, 3.616, 11.287], [0.072, 7.45, 7.546], [1.223, 1.496, 5.097], [9.777, 5.978, 9.476], [10.136, 0.607, 11.983], [8.544, 4.627, 5.066], [3.278, 8.473, 9.66], [0.797, 4.043, 5.09], [1.604, 2.197, 11.813], [3.434, 2.932, 5.382], [6.661, 10.31, 9.458], [5.918, 7.465, 6.859], [4.088, 4.281, 7.481], [10.306, 6.548, 5.088], [6.072, 3.966, 12.55], [8.363, 1.619, 7.432], [0.286, 5.98, 8.226], [9.38, 3.189, 11.251], [2.669, 10.062, 5.932], [8.459, 6.484, 10.307], [9.507, 0.617, 8.054], [7.537, 9.067, 8.687], [5.611, 6.534, 8.152], [2.092, 7.518, 5.918], [8.942, 9.605, 8.159], [4.738, 3.371, 6.284], [7.732, 1.138, 11.396], [9.749, 1.23, 9.532], [7.131, 2.637, 7.822], [1.788, 3.089, 7.344], [9.009, 5.911, 11.744], [5.706, 2.26, 7.055], [6.842, 6.506, 5.922], [9.152, 3.842, 16.239], [4.326, 7.23, 10.0], [9.258, 1.57, 11.036], [4.991, 3.556, 11.383], [4.947, 4.591, 10.102], [3.528, 3.845, 12.04], [2.203, 8.254, 10.909], [4.298, 8.746, 12.771], [3.88, 9.824, 10.417], [1.034, 0.974, 12.69], [9.886, 4.546, 11.985], [1.808, 2.898, 5.706], [3.081, 8.616, 6.566], [4.992, 7.789, 19.908], [1.893, 8.598, 23.683], [5.46, -0.203, 19.942], [5.393, 8.596, 23.679], [2.06, 7.528, 19.671], [0.28, 6.277, 19.597], [7.152, 5.207, 17.825], [3.644, 2.198, 23.245], [8.986, 2.413, 19.604], [3.681, 1.236, 19.578], [6.494, 9.479, 14.294], [3.709, 2.989, 17.952], [3.646, 3.668, 21.854], [7.145, 3.667, 21.863], [5.508, 3.933, 18.376], [1.902, 6.155, 23.627], [-0.022, -0.148, 17.998], [0.143, 3.671, 21.866], [7.143, 2.194, 23.25], [10.244, 7.902, 18.551], [7.474, 8.12, 19.152], [8.893, 6.154, 23.634], [3.716, 6.322, 19.549], [0.125, 1.15, 19.586], [2.555, 1.566, 16.007], [5.081, 1.031, 16.446], [0.16, 4.971, 18.061], [1.897, 3.347, 23.675], [7.147, 0.942, 21.663], [1.601, 8.957, 18.255], [3.652, 6.196, 21.669], [0.136, 0.945, 21.668], [4.569, 2.473, 14.202], [5.396, 4.785, 22.151], [0.141, 8.916, 21.869], [7.146, 6.194, 21.672], [5.51, 8.208, 17.371], [3.642, 8.916, 21.862], [8.891, 3.345, 23.683], [8.769, 4.054, 18.303], [1.748, 3.667, 18.179], [3.645, 7.447, 23.256], [0.539, 0.833, 16.089], [0.143, 7.45, 23.262], [8.893, 4.786, 22.159], [2.008, 4.975, 19.842], [5.394, 0.902, 23.615], [7.143, 7.446, 23.259], [3.642, 0.941, 21.663], [0.389, 2.267, 17.639], [7.145, 8.914, 21.865], [5.395, 6.152, 23.628], [8.752, 9.197, 18.007], [0.142, 2.198, 23.253], [5.14, 4.886, 20.051], [5.394, 10.03, 22.146], [0.145, 6.197, 21.677], [8.891, 8.598, 23.687], [1.892, 10.034, 22.152], [5.391, 3.344, 23.676], [6.054, 6.336, 16.388], [7.152, 2.415, 14.753], [1.755, -0.264, 19.969], [9.079, 5.151, 19.986], [1.892, 0.906, 23.62], [8.892, 10.034, 22.153], [7.2, 1.251, 19.573], [1.896, 4.787, 22.153], [1.911, 2.266, 19.714], [8.889, 0.903, 23.626], [5.382, 4.368, 15.744], [5.406, 2.285, 19.738], [7.127, -0.028, 17.982], [9.727, 4.275, 13.586], [5.302, 7.219, 14.778], [0.64, 1.323, 14.203], [8.01, 8.111, 16.36], [5.916, 3.399, 14.258], [9.179, 5.029, 15.059], [2.172, 4.456, 16.28], [1.659, 6.138, 15.867], [7.642, 5.7, 15.041], [7.145, 2.641, 17.926], [3.642, 0.229, 16.338], [2.089, 7.202, 17.151], [8.134, 9.19, 14.974], [7.096, 1.294, 16.385], [8.884, 0.08, 15.889], [3.432, -0.219, 18.083], [3.642, 3.238, 15.81], [10.373, 6.207, 15.512], [9.137, 8.597, 13.917], [5.934, 8.76, 18.906], [8.041, 7.99, 9.799], [1.643, 9.744, 16.31], [8.885, -0.163, 19.963], [4.522, 5.722, 17.744]]}, "run_times": ["melt and quench of 2 cells with the learned potential PET-MAD, 64 runs (169 atoms): 4,422 to 5,879 s each on 4 vCPUs (AMD EPYC).", "r²SCAN relaxation, 128 runs (169 atoms): 109 to 1,428 s each on 16 vCPUs (AMD EPYC, Intel Xeon).", "HSE06 single point, 4 runs (169 atoms): 686 to 1,022 s each on 16 vCPUs (AMD EPYC)."]}